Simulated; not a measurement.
{"formula": "MgAgSb", "space_group": "Pnma", "property": "orbital make-up of the electronic states", "method": {"name": "r²SCAN, with Löwdin's projections of the states", "program": "our DFT code", "known_error": "In our tests on 61 crystals, our DFT code and VASP agreed within 0.05 eV on a centre and 1 point on a share nine times in ten, but another choice of orbitals often changes a share by 10 to 60% of itself, and typically moves a centre by 0.1 eV, or by 0.3 for an early metal's d and 0.7 for a metal's p."}, "notes": ["Our DFT code projects the states on free atoms' orbitals, made orthogonal by Löwdin's method, and our own script averages over energy, so counts and shares are approximate.", "A shell's centre is the mean energy of the middle 80% of its filled states, over all its element's atoms, and its marks are the means around their 10% and 90% points. Its count includes its share of the bonds, so a formally empty shell has one too.", "Energies are from the Fermi level, and states are counted down to −12 eV, or −17 for Sb 5s and Sb 5p. A shell may have gaps between its marks, so its centre is a mean and needn't be a level. Weight in a distant band can pull a mark far out, and the centre too.", "Densities of states are of both spins, and are converged to about 5%, except beside narrow peaks and in dips. Those at the Fermi level are averaged over about 0.1 eV, so beside a steep edge they take in its tail.", "The rest of the states lies in shells that aren't named, such as most elements' outer s, or in no orbital, as between the atoms. Most metals' empty p shells aren't projected on, so their neighbours' counts and shares take in part of that weight.", "These states are calculated without spin–orbit coupling, which would split Sb 5p."], "caution": "The crystal's structure or ground state is in some doubt; see the notes after the results.", "values": {"filled_shells": {"Ag 4d": {"electrons_per_atom": 9.9, "centre_eV": -5.53, "lower_mark_eV": -6.3, "upper_mark_eV": -4.2}, "Sb 5s": {"electrons_per_atom": 1.8, "centre_eV": -9.82, "lower_mark_eV": -10.8, "upper_mark_eV": -4.8}, "Sb 5p": {"electrons_per_atom": 4.6, "centre_eV": -3.04, "lower_mark_eV": -6.1, "upper_mark_eV": -1.0}}, "states_at_the_fermi_level_per_eV_per_atom": 0.069, "mean_states_per_eV_per_atom_in_ranges_from_the_fermi_level": {"−1.5 to 0 eV": 0.28, "−0.3 to 0 eV": 0.1, "0 to 0.3 eV": 0.059, "0 to 1.5 eV": 0.25}, "shares_at_the_fermi_level_percent": {"Sb 5p": 61, "Ag 4d": 8, "Sb 5s": 1, "the rest": 30}, "states_at_the_fermi_level_per_eV_per_atom_of_its_element": {"Ag 4d": 0.017, "Sb 5s": 0.002, "Sb 5p": 0.13}}, "structure": {"cell": {"a": 7.605, "b": 4.408, "c": 8.027}, "sites": [["Mg", "4c", 0.0457, 0.25, 0.2073], ["Ag", "4c", 0.1015, 0.25, 0.5677], ["Sb", "4c", 0.2243, 0.25, 0.8963]], "relaxed_in": "r²SCAN", "starting_structure": "a calculated one from the Open Quantum Materials Database"}, "ground_state": {"method": "r²SCAN", "program": "our DFT code", "energy_above_hull_meV_per_atom": 46, "magnetic_order": "none"}, "notes_on_the_results": {"notes": ["Within 1.5 eV of the Fermi level the density of states, per eV and atom and averaged over about 0.1 eV, is highest (0.57) at the lower end of that range. Within 1.5 eV of the Fermi level it is lowest (0.056) at +0.15 eV.", "The remaining notes are on the crystal's structure and ground state.", "Another structure of this formula, one from the Materials Project in space group F-43m, lies 27 meV per atom below the crystal.", "Another structure of this formula, a measured one (COD 1543081) in space group I-4c2, lies 24 meV per atom below the crystal."]}, "run_times": {"this_property": ["Our DFT code, r²SCAN single point with density of states (12 atoms, 200 k-points, 1,080-point k-mesh for the density of states): 52 s on 16 vCPUs (Intel Xeon)."]}}